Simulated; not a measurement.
{"formula": "MgTe", "space_group": "F-43m", "property": "point defect", "of": {"defect": "interstitial Li"}, "method": {"name": "r²SCAN+rVV10 supercell at one k-point, searched from several starting structures in PBEsol, corrected for its size, and set against HSE06's band edges", "program": "VASP 6.6.1, with our DFT code for the band edges and the permittivity, and pydefect 0.10.1 for the correction", "known_error": "This sort of defect wasn't checked systematically, but donors' levels deeper than 0.1 eV were 0.4 eV from measured ones on average, and anion vacancies' 0.6 eV; formation energies were 0.5 eV off for Schottky and Frenkel pairs, nearly all in halides, and a like calculation of neutral oxygen vacancies was 0.8 eV off."}, "notes": ["Charges from +1 to −3 were calculated, in a supercell of 54 atoms whose images lie 13.7 Å apart. There, at one mean-value k-point, away from Γ, VASP relaxed 14 defect structures with PBEsol, and then, with r²SCAN+rVV10, the best at each charge that the defect held. A relaxation stops, often at its first step in the second functional, once it is predicted to gain under 4 meV more in the first or 8 meV in the second, and that gain is counted. One that runs out of steps may have up to 50 meV left. The size correction (after Kumagai and Oba) uses a static permittivity of 7.2.", "The remaining notes are on the crystal's structure and ground state.", "The gap in r²SCAN+rVV10 is typically 20 to 30% too narrow, by our tests.", "With spin–orbit coupling a gap in r²SCAN+rVV10 is usually too narrow, so it needn't be nearer the real one than the gap without."], "caution": "Some of these results are doubtful; see the notes after them.", "structure": {"cell": {"a": 6.441}, "sites": [["Mg", "4a", 0, 0, 0], ["Te", "4c", 0.25, 0.25, 0.25]], "relaxed_in": "r²SCAN+rVV10", "starting_structure": "a calculated one from the Open Quantum Materials Database"}, "values": {"host_band_gap_eV": 3.33, "stable_charges": [1, 0], "transition_levels": [{"charges": "+1/0", "above_valence_band_eV": 3.28, "below_conduction_band_eV": 0.05, "kind": "shallow donor"}], "formation_energy_with_fermi_level_at_valence_band_top_eV": {"+1": -1.73, "0": 1.55, "-1": 5.16}, "formation_energy_with_fermi_level_in_mid_gap_eV": -0.06, "growth_for_these_energies": {"favours_the_defect": "most", "chemical_potentials_from_elements_at_0_K_eV": {"Li": -0.74}, "in_equilibrium_with": ["elemental Mg", "solid Li₂Te from the Materials Project"]}}, "ground_state": {"method": "r²SCAN+rVV10", "program": "our DFT code", "energy_above_hull_meV_per_atom": 0, "magnetic_order": "none"}, "notes_on_the_results": {"notes": ["Aligned by the mean electrostatic potential, HSE06's valence-band top lies 0.27 eV below r²SCAN+rVV10's, and its conduction-band bottom 0.02 eV below r²SCAN+rVV10's, whose gap is 3.08 eV with the supercell's settings. These values leave out spin–orbit coupling, which narrows the ground state's gap by 0.26 eV. Unless it is said below, a deep level stays put while those edges move, so its depth changes by that edge's shift.", "The level (+1/0) is shallow: no deeper state of its electron was found by a search that began in PBEsol, and a hydrogen-like model with a calculated band mass of 0.2 free-electron masses binds it by roughly 0.052 eV. No negative state was found to be stable in the gap (though the crossing (+1/−1) lies only 0.11 eV inside the conduction band).", "At a charge of +1, it has 4 Te at 2.75 to 2.78 Å and 6 Mg at 3.32 Å.", "At a charge of −1 it or the atoms near it can rearrange, but the best such structure that was found misses being stable by 0.27 eV where it comes nearest: it has 3 Te at 2.73 Å and 4 Mg at 2.84 to 3.11 Å, and one Mg atom has moved 1.8 Å towards it.", "From its element at 0 K, whatever else that would form, it costs 0.74 eV less.", "With the Fermi level at the valence-band top, the formation energy is 8.95 eV at a charge of −2 and 12.77 eV at −3. By these runs those charges are never stable, and in a larger cell the defect may not keep them.", "With the Fermi level less than 1.73 eV above the valence-band top its energy is below zero, so it would form until it had pushed the Fermi level back.", "Only the nearest neighbours are listed, so longer bonds may be left out. HSE06 often makes so wide a gap too narrow, by a few tenths of an eV or, in the widest, by over 2 eV, so levels may lie further from one edge or both than is given, and one just inside the true gap may be missed. The edges' error also passes into the formation energies of charged states, and of those with a shallow or localised carrier."]}, "run_times": {"this_property": ["Our DFT code, r²SCAN single point, 2 runs (2 atoms): 3 s (5×5×5 k-mesh) and 4 s (8×8×8 k-mesh) on 4 vCPUs (Intel Xeon).", "Our DFT code, r²SCAN single point with band energies, 3 runs (2 atoms): from 3 s (5×5×5 k-mesh, bands at 11 k-points) to 6 s (7×7×7 k-mesh, bands at 4 k-points) on 4 vCPUs, summing to 13 s.", "Our DFT code, HSE06 single point (2 atoms, 4×4×4 k-mesh): 6 s on 16 vCPUs (AMD EPYC).", "Our DFT code, r²SCAN DFPT Γ-point phonons, permittivity and Born charges with their ground state (2 atoms, 5×5×5 k-mesh, further k-points of its own for the field's response): 11 s on 4 vCPUs (AMD EPYC).", "pydefect, finite-size charge corrections, 16 runs: 2 to 3 s each on 4 vCPUs, summing to 37 s.", "Its runs, timed or not, include those on the perfect crystal, and any on an element, but not those behind its hull of competing phases."]}}